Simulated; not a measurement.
{"formula": "TiO2", "space_group": "P4_2/mnm", "property": "the electronic permittivity and Born charges in a chosen functional, on the same structure", "method": {"name": "the electrons' response, starting from the crystal as relaxed in r²SCAN", "program": "our DFT code", "settings": {"functional": "pbesol"}, "run_in": "PBEsol", "as_run": ["Our DFT code calculated the response to a field by perturbation theory in PBEsol, on the structure from r²SCAN."], "by_quantity": ["birefringence: PBEsol, on the structure from r²SCAN, of the electrons alone, at long wavelengths; in size", "electronic permittivity: PBEsol, on the structure from r²SCAN", "refractive index: PBEsol, on the structure from r²SCAN, of the electrons alone, at long wavelengths"], "in_general": "Perturbation theory in the chosen functional, with no U, gives the electrons' response to a uniform field, with local fields and exchange and correlation. The structure and magnetic order stay the ground state's, so a difference between functionals is the electrons' alone. Against about 20 crystals' measurements, the mean permittivity in PBEsol was typically 10% high, in r²SCAN 4% high and in HSE06 2% off, more at narrow gaps. Our DFT code, or in a repeat VASP, gives the permittivity and the Born charges, and our own scripts impose the crystal's symmetry and the charges' sum rule, and take square roots for the indices."}, "notes": ["Our DFT code calculated the response to a field by perturbation theory in PBEsol, on the structure from r²SCAN."], "structure": {"cell": {"a": 4.597, "c": 2.953}, "sites": [["Ti", "2a", 0, 0, 0], ["O", "4f", 0.3046, 0.3046, 0]], "relaxed_in": "r²SCAN", "starting_structure": "a measured one from the Crystallography Open Database"}, "values": {"electronic_permittivity_in_PBEsol": 7.92, "refractive_index_in_PBEsol": 2.814, "birefringence_in_PBEsol": 0.255}, "notes_on_the_results": {"notes": ["Electronic permittivity ε∞, with the ions held: 7.43 in the plane of a and b and 8.88 along c, with a mean of 7.92. Well below the gap and above the vibrations, the mean gives a refractive index of 2.814, and the birefringence is 0.255, with the higher index for a field along c.", "Born charges in e, as means over directions: Ti +6.74 (principal values +5.26, +7.28 and +7.68), O −3.37 (principal values −4.93, −3.84 and −1.34)."]}, "run_times": {"this_calculation": ["Our DFT code, PBEsol single point (6 atoms, 216 k-points): 2 s on 4 vCPUs (Intel Xeon).", "Our DFT code, PBEsol DFPT permittivity and Born charges with their ground state (6 atoms, 216 k-points, 288-point k-mesh for the field's response in a reduced basis): 36 s on 4 vCPUs (AMD EPYC).", "Together these used 2.5 vCPU-minutes."]}}